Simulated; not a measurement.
{"material": "amorphous Sb₂₇Ga₁₇Ge₆Te₅₀", "nominal_atomic_percent": {"Ga": 17.0, "Ge": 6.0, "Sb": 27.0, "Te": 50.0}, "how_its_cells_were_made": "A learned potential (a NEP) cooled 6 melts of about 100 atoms (starting temperature 1200 K) at 0.7 K/ps, under 0.3 GPa, and another, PET-MAD, annealed them. VASP, in r²SCAN+rVV10 without spin, then relaxed each glass's atoms and volume at 0 K. The melts were cooled under a load, which was chosen to bring six trial glasses near their measured densities. So fast a quench leaves more disorder than a real glass has, and the composition may really crystallise or unmix.", "cell": "Number 6 of 6. One cell's values scatter about the glass's.", "atoms_in_the_cell": {"Ga": 17, "Ge": 6, "Sb": 27, "Te": 50}, "structure": {"method": "A learned potential's quench, last relaxed in r²SCAN+rVV10 by our DFT code.", "cubic_cell_side_angstrom": 14.85, "positions_angstrom": {"Ga": [[7.52, 13.7, 11.15], [4.2, 6.46, 10.98], [6.63, 5.81, 9.03], [1.85, 9.81, 4.77], [11.67, 0.35, 14.76], [2.59, 1.44, 14.5], [8.88, 2.92, 14.22], [7.85, 9.5, 10.05], [10.82, 0.73, 10.83], [13.06, 7.42, 13.98], [9.1, 1.73, 5.6], [2.79, 13.39, 11.61], [14.44, 1.42, 11.92], [12.02, 4.1, 4.5], [3.93, 0.04, 5.99], [9.3, 5.68, 2.39], [2.75, 1.65, 3.47]], "Ge": [[10.54, 6.45, 9.71], [3.83, 9.29, 13.11], [6.09, 11.44, 1.25], [6.12, 3.61, 5.04], [10.42, 4.27, 0.75], [8.86, 13.56, 13.26]], "Sb": [[11.94, 14.72, 4.09], [12.84, 8.4, 3.58], [11.79, 4.6, 11.45], [1.47, 8.29, 1.29], [6.25, 11.72, 5.39], [7.2, 6.06, 5.37], [0.2, 6.81, 6.03], [4.39, 12.43, 3.31], [2.3, 12.78, 5.77], [9.77, 11.47, 2.02], [10.99, 8.98, 1.37], [1.1, 13.76, 8.31], [2.27, 12.2, 0.66], [0.61, 14.59, 0.39], [2.55, 5.74, 7.72], [4.23, 11.47, 7.6], [3.52, 0.63, 10.09], [10.16, 11.6, 7.61], [0.25, 2.4, 6.79], [13.44, 12.4, 5.19], [13.81, 8.79, 9.19], [7.6, 7.33, 1.15], [4.42, 12.68, 13.64], [5.12, 0.49, 14.32], [5.66, 3.54, 1.9], [11.88, 10.88, 9.82], [1.02, 5.04, 13.75]], "Te": [[9.0, 0.47, 0.43], [1.96, 11.58, 9.87], [5.95, 1.04, 11.66], [14.01, 6.45, 1.41], [0.22, 10.46, 2.71], [3.55, 6.45, 13.55], [2.67, 3.46, 1.51], [9.2, 14.17, 4.65], [8.9, 4.92, 8.16], [6.58, 4.2, 14.14], [12.36, 13.29, 1.63], [4.49, 9.57, 4.78], [3.06, 2.6, 6.0], [8.68, 11.14, 14.21], [10.73, 6.13, 13.66], [5.47, 7.31, 7.19], [4.74, 4.18, 9.81], [4.51, 9.32, 0.86], [12.16, 7.08, 7.75], [2.56, 7.87, 9.55], [8.35, 3.24, 3.37], [7.13, 2.36, 7.2], [0.23, 13.79, 12.38], [0.74, 0.07, 3.48], [8.21, 9.55, 7.47], [1.94, 2.74, 12.16], [12.66, 9.96, 14.24], [11.41, 2.56, 6.49], [7.64, 9.61, 2.94], [5.55, 6.32, 2.85], [5.17, 0.38, 3.6], [13.0, 1.71, 9.78], [2.21, 7.17, 4.06], [1.29, 10.16, 13.64], [6.32, 11.39, 10.99], [14.69, 4.29, 4.66], [0.26, 10.05, 6.96], [11.43, 13.66, 12.56], [9.39, 2.9, 11.59], [13.15, 2.41, 13.93], [13.15, 13.52, 7.79], [0.45, 4.18, 8.9], [5.25, 14.07, 8.18], [14.44, 6.62, 11.89], [9.15, 14.36, 9.2], [6.79, 7.31, 11.22], [12.03, 2.83, 2.22], [10.74, 6.42, 4.45], [10.26, 8.9, 11.1], [11.3, 10.55, 5.09]]}}, "density": {"method": "The volume that VASP's r²SCAN+rVV10 gave after the learned potential's quench.", "known_error": "It was about 4% under the measured density in 32 chalcogenide glasses and films.", "g_per_cm3": 5.72}, "thermal_conductivity": {"method": "Calculated by the harmonic theory of Allen and Feldman, in r²SCAN+rVV10 without spin, by our plane-wave PAW DFT code. That relaxed the cell's atoms again at its volume, to 0.003 eV/Å, and found its force constants by perturbation theory, at 420 eV and Γ. They were interpolated to 4×4×4 wavevectors. The long-ranged forces of the Born charges are left out in this cell, where the filled and empty levels at that k-point, which may be a defect's, lie within 0.5 eV, and the levels there are smeared by 0.05 eV. A mode's diffusivity sums its couplings to the others by the heat flux, and we gave that sum's delta function a Gaussian's standard deviation of 0.3 meV, which is four spacings of the lower half of the modes. The modes have Bose–Einstein statistics, and the structure is frozen at every temperature. Anharmonicity, the long free paths of sound waves, any electrons' heat and a film's interfaces are left out.", "known_error": "It usually reads low, and it failed its check on changes. For about 35 chalcogenide glasses and films at room temperature, it gave a median of about 0.75 of the measured value, and 0.6 to 1.15 for eight in ten. Most bulk selenides read about 0.7, as did Ge₂Sb₂Te₅, the best-measured film, while one laboratory's films and two Te-rich glasses mostly read high. It followed the changes among bulk Ge–Ga–Se glasses, but among like tellurides it did worse than assuming none. Other temperatures are unchecked, and many such glasses soften or crystallise below 600 K.", "at_300_k_w_per_m_k": 0.15, "along_x_y_and_z_at_300_k_w_per_m_k": [0.156, 0.145, 0.149], "by_temperature_w_per_m_k": {"100 K": 0.141, "150 K": 0.146, "200 K": 0.148, "250 K": 0.149, "300 K": 0.15, "400 K": 0.15, "500 K": 0.151, "600 K": 0.151}}, "run_times": ["r²SCAN+rVV10 relaxation, perturbation theory and Allen–Feldman sums in our DFT code (100 atoms): 4,154 s on 16 vCPUs (AMD EPYC)."]}